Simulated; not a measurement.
{"formula": "LiBaLuO3", "space_group": "Cmcm", "property": "refractive index and optical absorption", "method": {"name": "r²SCAN by independent particles, moved to HSE06's gap, without excitons, local fields, phonons or spin–orbit coupling", "program": "dft", "known_error": "In our tests on 54 crystals with direct gaps over 1.2 eV, it missed the refractive index measured below the gap by 3% on average, while Abbe numbers were about a quarter too high, and absorption near the edge was often only half the measured."}, "notes": ["r²SCAN puts lutetium's filled 4f level too high, so it may form the valence top here or mix into it, where a real crystal's doesn't.", "Coordinates of k are in the reciprocal axes of the conventional cell.", "The remaining notes are on the crystal's structure and ground state.", "The gap in r²SCAN is typically 20 to 30% too narrow, by our tests."], "values": {"refractive_index_at_long_wavelengths": 1.91, "electronic_permittivity": 3.64, "refractive_index_at_589_nm": 1.94, "refractive_index_at_589_nm_by_polarisation": {"along a": 1.96, "along b": 1.93, "along c": 1.92}, "birefringence_at_long_wavelengths": 0.04, "birefringence_at_589_nm": 0.044, "abbe_number": 44, "onset_of_direct_absorption_at_1_per_μm_eV": 4.8, "onset_above_band_gap_eV": 0.41, "onset_of_direct_absorption_at_10_per_μm_eV": 6.54, "direct_absorption_at_589_nm_per_μm": 0, "efficiency_of_an_ideal_solar_cell_0.5_μm_thick_by_direct_absorption_percent": 0.0}, "structure": {"cell": {"a": 3.438, "b": 11.535, "c": 8.516}, "sites": [["Li", "4c", 0, 0.4668, 0.25], ["Ba", "4c", 0, 0.7391, 0.25], ["Lu", "4a", 0, 0, 0], ["O", "4c", 0, 0.0531, 0.25], ["O", "8f", 0, 0.381, 0.0619]], "relaxed_in": "r²SCAN", "starting_structure": "a guess, made by putting other elements into another crystal's structure, and relaxing or resizing it with learned potentials"}, "ground_state": {"method": "r²SCAN", "program": "dft", "energy_above_hull_meV_per_atom": 0, "magnetic_order": "none"}, "notes_on_the_results": {"notes": ["Every transition is moved up by 1.19 eV, which makes the least direct gap 4.59 eV, as in HSE06. The band gap in HSE06 is 4.39 eV, and without phonons nothing is absorbed between the two.", "The transition across r²SCAN's least direct gap, at the zone-boundary point k = (0, 1, 0), is weak: its Kane energy 2|p|²/m is 0.11 eV, as a mean over polarisations (0.00 along a, 0.00 along b and 0.34 along c). The first transition at that point whose mean Kane energy is 1 eV or more lies 2.06 eV higher.", "Some polarisation reaches 1 per μm at 4.76 eV, and at 4.96 eV all of them do, a spread of 0.20 eV. By axis, it is first reached at 4.77 eV along a, 4.96 eV along b and 4.76 eV along c.", "Up to 12 eV, the mean ε₂, smoothed by 0.1 eV, has a peak of 5.4 at 9.2 eV.", "The onsets share the error of HSE06's gap. In our tests on crystals other than halides to which it gave 4 to 6 eV, HSE06 missed 14 measured band gaps by 0.4 eV on average, nearly always too narrow, and 28 edges of absorption by as much, either way."]}, "run_times": {"this_property": ["HSE06 single point with band energies (12 atoms, 48 k-points, bands at 1 k-point): 13 s on 16 vCPUs (AMD EPYC).", "r²SCAN single point with independent-particle optics (12 atoms, 120 k-points, 60-point k-mesh for the optics, 113 bands, k·p interpolation between the k-points): 43 s on 4 vCPUs (AMD EPYC).", "r²SCAN single point with independent-particle optics (12 atoms, 120 k-points, 1 k-point for the optics, 40 empty bands): 15 s on 4 vCPUs (AMD EPYC).", "Together these used 7.3 vCPU-minutes."]}}